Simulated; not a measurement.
{"material": "amorphous SiO₂/largely crystalline HfO₂ with an oxide layer of 75% Ti and 25% Ga", "family": "dipole layers between amorphous silica and largely crystalline hafnia", "design": {"dopant": "Ga", "codopant": "Ti", "share": 75}, "added_cations_1e14_per_cm2": {"Ga": 1.81, "Ti": 5.44}, "method": "Learned potentials made this structure. NEP89 quenched the two films, and PET-MAD relaxed them, and then, with every mass set to 25 u, melted the middle of the stack at 5000 K, held it at 3200 K for 4.5 ps, cooled it to 1400 K in 9 ps and then to 100 K, and relaxed it. r²SCAN at 500 eV (PAW, Γ point, dipole correction) then relaxed it for up to 12 steps, towards 0.12 eV/Å. Atoms tagged 0 stayed where the potentials put them, and those tagged 2 moved as one body. The undoped stacks' and crystalline oxides' values were calculated beforehand in the DFT code, with the same PAW files. A threshold shift is the vacuum step of a blank, which is the same stack with a layer of HfO₂, less this stack's.", "check_against_measurements": "This method missed its check: for six elements, differences between mean shifts were 0.32 V off, where 0.25 was allowed and predicting no change gives 0.44. That supports a large change's direction, and not its size. The other quantities are unchecked. No measured shift was compared for Ga. Measured with Ti alone, in other stacks: about +0.25 V for 1 nm of its oxide (Maeng et al., Applied Physics Letters 96, 082905, 2010).", "limits": "There is no silicon channel, gate metal or fixed charge, and the layer was put at the interface by hand. The potentials have no explicit long-range electrostatics. PET-MAD's energies favour large dipoles more than r²SCAN's do, so it probably exaggerates differences between layers. The slab's free faces can set its gap. The melt's height is fixed by an assumed volume for each oxide, which the added thickness mostly repeats.", "note": "This is one small glass. Its step scatters from glass to glass by 0.6 to 1.2 V, depending on the layer, so only the mean of many is a prediction. A state's shares are as the DFT code divides it among the atoms, and another division would give other shares.", "zero_of_the_shifts": "The blank only adds HfO₂ to HfO₂, which should shift nothing, yet its vacuum step lies 0.26 ± 0.05 V from that of the stack with no layer, for an unknown cause. So the zero of these shifts is unsure by about that much, and those from the blank were mostly more negative than the measured ones.", "threshold_shift_of_all_cells_V": {"mean": 0.003, "standard_error": 0.065, "cells": 126, "mean_from_the_stack_with_no_layer": 0.259}, "r2SCAN": {"vacuum_step_hafnia_less_silica_eV": -1.819, "slab_gap_eV": 3.111, "highest_filled_state_shares": {"O": 0.94, "Si": 0.0, "Hf": 0.04, "Ti": 0.03, "Ga": 0.0}, "lowest_empty_state_shares": {"O": 0.22, "Si": 0.0, "Hf": 0.03, "Ti": 0.74, "Ga": 0.01}, "threshold_shift_V": 0.138, "largest_force_left_eV_per_angstrom": 0.085, "dopants": {"Ga": {"effective_coordination_number": 3.9, "oxygen_bond_angstrom": 1.831, "share_of_its_oxygens_on_Si": 0.0, "share_of_its_oxygens_on_Hf": 0.71}, "Ti": {"effective_coordination_number": 4.3, "oxygen_bond_angstrom": 1.849, "share_of_its_oxygens_on_Si": 0.28, "share_of_its_oxygens_on_Hf": 0.6}}, "Si_O_Si_bridges": 43, "oxygens_on_one_Si": 10, "O_O_bonds": 0}, "structure_from_the_learned_potentials": {"cell_angstrom": [10.5, 10.5, 29.0], "elements": "O O Si O O Si O Si Si O O O Si O O O O O O O O O O Si O O O O O Si Si O Si Si O O O O Si O O O O Si Si O Si Si Si O O Si Si O Si O O O Si O O O Si O Si O O Si O O O Si O O Hf O O O Hf O Hf O O O O O O Hf O O Hf O O O O O Hf O Hf O Hf O Hf O Hf Hf O Hf Hf Hf O Hf O O Hf O O Hf O Hf O Hf O O O O O O O O Hf Hf O Hf O O O O Hf O Hf O O O Ti Ti O O Ti O O O O O O O Ti O O O O Ti Ga O Ti O Ga", "tags": "10111001000001111011110001100110010111100010001010000010110100100001101012122121121112211211112112221122221222212121212211221221111211122221121211111111111111111111111", "positions_angstrom": [[6.852, 7.624, 11.434], [4.267, 9.809, 8.812], [2.44, 1.5, 11.736], [6.155, 1.773, 17.736], [2.359, 8.216, 13.015], [1.011, 0.326, 6.765], [6.202, 9.382, 6.892], [7.905, 0.162, 12.049], [4.406, 6.244, 7.234], [1.91, 1.123, 5.663], [3.037, 5.492, 7.624], [6.726, 3.792, 5.204], [10.164, 8.204, 6.652], [1.212, 6.487, 9.924], [9.105, 0.524, 13.08], [3.015, 0.218, 12.554], [8.594, 3.831, 11.353], [7.624, 4.59, 7.622], [2.239, 9.253, 10.479], [9.352, 7.796, 16.282], [3.103, 2.826, 12.382], [2.8, 1.23, 10.154], [8.337, 10.475, 7.882], [10.288, 6.881, 9.194], [7.386, 8.302, 8.931], [1.892, 4.013, 9.376], [8.489, 9.626, 10.935], [5.408, 3.419, 7.486], [9.9, 5.67, 8.188], [2.994, 9.216, 11.928], [5.85, 8.513, 12.346], [10.489, 1.35, 7.47], [3.357, 1.663, 6.19], [1.844, 5.12, 10.57], [8.288, 2.269, 6.55], [0.814, 4.681, 11.742], [3.345, 5.148, 11.294], [6.947, 3.039, 15.135], [7.985, 8.169, 10.419], [9.252, 4.658, 5.7], [2.946, 2.609, 7.471], [0.332, 9.541, 6.039], [4.528, 8.882, 11.527], [2.288, 4.052, 7.799], [7.985, 3.82, 6.232], [8.599, 2.178, 9.186], [7.774, 2.788, 10.448], [4.647, 9.438, 7.271], [2.79, 10.295, 9.346], [0.233, 6.815, 6.017], [1.908, 10.267, 7.989], [6.268, 4.406, 8.475], [8.918, 1.454, 7.789], [4.84, 5.424, 5.868], [3.667, 4.317, 12.703], [10.433, 8.205, 8.266], [4.843, 4.077, 16.266], [6.502, 3.662, 9.882], [7.622, 9.087, 7.546], [9.2, 7.106, 10.363], [4.16, 0.255, 6.418], [5.475, 5.844, 8.442], [10.437, 1.443, 13.337], [4.175, 7.852, 7.024], [10.364, 5.351, 6.656], [8.543, 8.26, 6.493], [1.026, 4.237, 6.798], [5.794, 4.206, 14.96], [5.132, 4.097, 13.443], [4.233, 2.712, 5.274], [7.314, 1.506, 11.35], [5.255, 3.833, 5.889], [5.577, 9.368, 18.201], [6.661, 0.751, 23.736], [6.964, 2.402, 19.676], [6.664, 4.25, 23.746], [1.41, 0.749, 23.736], [8.142, 0.752, 19.795], [2.706, 9.491, 23.367], [2.877, 4.262, 19.973], [6.862, 5.982, 19.647], [9.431, 2.499, 21.977], [8.628, 2.561, 17.93], [0.868, 1.24, 17.406], [8.519, 0.576, 16.14], [9.103, 7.751, 23.788], [6.709, 5.997, 21.784], [4.261, 4.344, 18.172], [5.562, 4.143, 19.835], [6.706, 9.5, 21.779], [1.689, 5.857, 19.687], [0.294, 0.922, 20.05], [3.501, 2.492, 18.31], [5.519, 7.804, 20.146], [6.71, 2.507, 21.782], [0.912, 3.578, 18.088], [9.515, 4.42, 18.477], [1.458, 5.995, 21.784], [2.708, 2.494, 23.37], [6.662, 7.752, 23.737], [6.941, 9.528, 19.696], [8.015, 4.182, 19.874], [7.958, 9.497, 23.362], [4.178, 9.493, 21.977], [0.044, 0.748, 22.262], [7.958, 2.497, 23.366], [6.664, 8.726, 15.637], [7.958, 5.998, 23.369], [2.707, 5.992, 23.371], [0.043, 7.748, 22.263], [3.851, 7.745, 23.794], [4.218, 0.548, 18.167], [3.856, 4.243, 23.796], [2.817, 0.614, 19.736], [5.292, 7.745, 22.266], [0.353, 7.7, 20.179], [4.18, 5.995, 21.983], [9.733, 0.574, 18.376], [1.41, 7.744, 23.739], [0.047, 4.248, 22.267], [1.988, 3.354, 15.689], [1.797, 9.326, 19.643], [9.103, 0.745, 23.787], [9.43, 9.499, 21.971], [2.711, 5.528, 17.722], [3.851, 0.74, 23.789], [1.46, 2.504, 21.783], [2.938, 7.524, 19.762], [4.061, 7.396, 15.982], [3.465, 0.759, 16.292], [2.716, 7.011, 14.524], [5.297, 4.247, 22.27], [2.962, 5.255, 13.815], [1.859, 2.497, 19.616], [0.2, 4.342, 20.21], [4.183, 2.497, 21.983], [1.456, 9.496, 21.78], [9.106, 4.246, 23.79], [5.292, 0.745, 22.264], [0.3, 6.119, 18.215], [9.523, 7.689, 18.544], [1.414, 4.247, 23.744], [0.314, 9.334, 18.286], [9.431, 5.998, 21.98], [7.496, 2.025, 16.518], [5.742, 7.283, 15.287], [3.155, 9.24, 18.093], [5.25, 7.615, 13.565], [1.297, 4.706, 16.633], [1.137, 6.4, 15.489], [8.245, 6.025, 18.166], [5.368, 6.239, 18.196], [8.037, 7.756, 19.961], [9.328, 5.837, 13.643], [8.335, 9.43, 18.09], [9.962, 2.959, 13.678], [1.88, 1.518, 15.937], [5.568, 0.777, 20.09], [0.826, 1.507, 11.962], [6.694, 9.849, 12.802], [0.844, 0.87, 14.548], [4.415, 7.864, 18.569], [9.729, 6.248, 15.349], [9.868, 4.671, 16.35], [9.759, 4.419, 12.623], [6.542, 5.656, 15.123], [8.247, 9.252, 16.197]]}, "structure_after_r2SCAN": {"cell_angstrom": [10.5, 10.5, 29.0], "elements": "O O Si O O Si O Si Si O O O Si O O O O O O O O O O Si O O O O O Si Si O Si Si O O O O Si O O O O Si Si O Si Si Si O O Si Si O Si O O O Si O O O Si O Si O O Si O O O Si O O Hf O O O Hf O Hf O O O O O O Hf O O Hf O O O O O Hf O Hf O Hf O Hf O Hf Hf O Hf Hf Hf O Hf O O Hf O O Hf O Hf O Hf O O O O O O O O Hf Hf O Hf O O O O Hf O Hf O O O Ti Ti O O Ti O O O O O O O Ti O O O O Ti Ga O Ti O Ga", "tags": "10111001000001111011110001100110010111100010001010000010110100100001101012122121121112211211112112221122221222212121212211221221111211122221121211111111111111111111111", "positions_angstrom": [[6.802, 7.579, 11.38], [4.267, 9.809, 8.812], [2.352, 1.448, 11.719], [5.864, 1.589, 17.561], [2.249, 8.13, 12.941], [1.011, 0.326, 6.765], [6.202, 9.382, 6.892], [7.797, 0.122, 12.002], [4.406, 6.244, 7.234], [1.91, 1.123, 5.663], [3.037, 5.492, 7.624], [6.726, 3.792, 5.204], [10.164, 8.204, 6.652], [1.215, 6.495, 9.91], [8.962, 0.557, 13.033], [2.897, 0.156, 12.545], [8.539, 3.73, 11.33], [7.624, 4.59, 7.622], [2.19, 9.219, 10.435], [9.045, 7.656, 16.143], [2.984, 2.784, 12.373], [2.774, 1.2, 10.154], [8.337, 10.475, 7.882], [10.288, 6.881, 9.194], [7.386, 8.302, 8.931], [1.857, 3.999, 9.364], [8.457, 9.585, 10.943], [5.408, 3.419, 7.486], [9.9, 5.67, 8.188], [2.911, 9.162, 11.898], [5.782, 8.439, 12.294], [10.489, 1.35, 7.47], [3.357, 1.663, 6.19], [1.797, 5.108, 10.548], [8.288, 2.269, 6.55], [0.75, 4.689, 11.709], [3.286, 5.121, 11.278], [6.795, 2.947, 15.022], [7.968, 8.134, 10.412], [9.252, 4.658, 5.7], [2.946, 2.609, 7.471], [0.332, 9.541, 6.039], [4.452, 8.848, 11.511], [2.288, 4.052, 7.799], [7.985, 3.82, 6.232], [8.599, 2.178, 9.186], [7.7, 2.723, 10.414], [4.647, 9.438, 7.271], [2.783, 10.275, 9.34], [0.233, 6.815, 6.017], [1.908, 10.267, 7.989], [6.268, 4.406, 8.475], [8.918, 1.454, 7.789], [4.84, 5.424, 5.868], [3.564, 4.271, 12.67], [10.433, 8.205, 8.266], [4.649, 3.924, 16.142], [6.458, 3.636, 9.869], [7.622, 9.087, 7.546], [9.192, 7.082, 10.362], [4.16, 0.255, 6.418], [5.475, 5.844, 8.442], [10.325, 1.417, 13.27], [4.175, 7.852, 7.024], [10.364, 5.351, 6.656], [8.543, 8.26, 6.493], [1.026, 4.237, 6.798], [5.651, 4.13, 14.892], [5.038, 4.058, 13.366], [4.233, 2.712, 5.274], [7.185, 1.433, 11.263], [5.255, 3.833, 5.889], [5.241, 9.193, 18.024], [6.291, 0.597, 23.553], [6.638, 2.242, 19.508], [6.294, 4.096, 23.563], [1.04, 0.595, 23.553], [7.806, 0.594, 19.635], [2.335, 9.337, 23.184], [2.517, 4.094, 19.774], [6.51, 5.824, 19.474], [9.061, 2.345, 21.794], [8.326, 2.402, 17.777], [0.647, 1.11, 17.373], [8.338, 0.437, 16.026], [8.732, 7.597, 23.605], [6.339, 5.843, 21.601], [3.926, 4.185, 18.0], [5.207, 3.974, 19.659], [6.336, 9.347, 21.596], [1.336, 5.688, 19.509], [-0.053, 0.769, 19.893], [3.163, 2.325, 18.114], [5.154, 7.657, 19.963], [6.34, 2.353, 21.599], [0.572, 3.467, 17.91], [9.169, 4.282, 18.292], [1.088, 5.841, 21.601], [2.338, 2.341, 23.187], [6.292, 7.598, 23.554], [6.594, 9.368, 19.525], [7.658, 4.025, 19.685], [7.587, 9.343, 23.179], [3.808, 9.339, 21.794], [-0.326, 0.595, 22.079], [7.588, 2.343, 23.183], [6.379, 8.686, 15.52], [7.588, 5.844, 23.186], [2.336, 5.838, 23.188], [-0.327, 7.594, 22.08], [3.481, 7.591, 23.611], [3.903, 0.388, 18.032], [3.486, 4.089, 23.613], [2.486, 0.453, 19.587], [4.922, 7.591, 22.083], [-0.001, 7.554, 20.004], [3.81, 5.841, 21.8], [9.412, 0.425, 18.208], [1.039, 7.59, 23.556], [-0.324, 4.094, 22.084], [1.766, 3.228, 15.58], [1.452, 9.171, 19.472], [8.732, 0.591, 23.604], [9.059, 9.345, 21.788], [2.386, 5.384, 17.525], [3.48, 0.586, 23.606], [1.09, 2.351, 21.6], [2.577, 7.359, 19.57], [3.815, 7.323, 15.885], [3.231, 0.585, 16.133], [2.444, 6.924, 14.47], [4.927, 4.093, 22.087], [2.856, 5.192, 13.802], [1.509, 2.31, 19.409], [-0.173, 4.211, 20.027], [3.812, 2.343, 21.8], [1.086, 9.342, 21.597], [8.735, 4.092, 23.607], [4.921, 0.591, 22.081], [-0.04, 5.984, 18.033], [9.176, 7.54, 18.391], [1.043, 4.093, 23.562], [-0.022, 9.186, 18.106], [9.06, 5.844, 21.797], [7.226, 1.852, 16.372], [5.523, 7.193, 15.205], [2.811, 9.104, 17.932], [5.193, 7.468, 13.459], [0.98, 4.57, 16.454], [0.819, 6.256, 15.311], [7.896, 5.886, 18.003], [5.02, 6.067, 18.048], [7.679, 7.603, 19.803], [9.068, 5.785, 13.488], [7.996, 9.282, 17.939], [9.925, 2.944, 13.645], [1.666, 1.402, 15.878], [5.224, 0.622, 19.904], [0.731, 1.457, 11.908], [6.61, 9.782, 12.765], [0.672, 0.753, 14.478], [4.058, 7.707, 18.372], [9.4, 6.112, 15.218], [9.536, 4.527, 16.177], [9.678, 4.378, 12.558], [6.386, 5.574, 15.135], [7.994, 9.134, 16.043]]}, "run_times": ["melt and quench of 2 cells with the learned potential PET-MAD, 64 runs (167 atoms): 2,525 to 5,817 s each on 4 vCPUs (AMD EPYC, Intel Xeon).", "r²SCAN relaxation, 128 runs (167 atoms): 104 to 1,191 s each on 16 vCPUs (AMD EPYC, Intel Xeon).", "HSE06 single point, 4 runs (167 atoms): 773 to 1,158 s each on 16 vCPUs (Intel Xeon)."]}